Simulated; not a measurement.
{"formula": "BaPb2MnSe4", "space_group": "Cmcm", "property": "orbital make-up of the electronic states", "method": {"name": "r²SCAN+rVV10, with Löwdin's projections of the states", "program": "our DFT code", "known_error": "In our tests on 61 crystals, our DFT code and VASP agreed within 0.05 eV on a centre and 1 point on a share nine times in ten, but another choice of orbitals often changes a share by 10 to 60% of itself, and typically moves a centre by 0.1 eV, or by 0.3 for an early metal's d and 0.7 for a metal's p."}, "notes": ["Our DFT code projects the states on free atoms' orbitals, made orthogonal by Löwdin's method, and our own script averages over energy, so counts and shares are approximate.", "A shell's centre is the mean energy of the middle 80% of its filled states, over all its element's atoms, and its marks are the means around their 10% and 90% points. Its count includes its share of the bonds, so a formally empty shell has one too.", "Energies are from the valence-band top, and states are counted down to −12 eV, or −17 for Ba 5p, Pb 6s, Pb 6p and Se 4p. A shell may have gaps between its marks, so its centre is a mean and needn't be a level. Weight in a distant band can pull a mark far out, and the centre too.", "The shares of the highest filled and the lowest empty state are means over any states that are degenerate with them. Those within 0.3 eV can differ, since a flatter band nearby can outweigh that state.", "The rest of the states lies in shells that aren't named, such as most elements' outer s, or in no orbital, as between the atoms. Most metals' empty p shells aren't projected on, so their neighbours' counts and shares take in part of that weight.", "The empty d shell of Ba is projected on for the shares, and not for the counts.", "The d shell of Ba is wide enough to take in part of the neighbours' states, so its weight in the filled states can be too high.", "These states are calculated without spin–orbit coupling, which would split Ba 5p, Pb 6p and Se 4p.", "The remaining notes are on the crystal's structure and ground state.", "Without spin–orbit coupling, the gap in r²SCAN+rVV10 of a compound of Pb, Bi or Po can be far wider than the real one, as it is in PbTe and Bi₂Te₃.", "With spin–orbit coupling a gap in r²SCAN+rVV10 is usually too narrow, so it needn't be nearer the real one than the gap without.", "r²SCAN+rVV10 can choose the wrong magnetic order, or give one to a crystal that really has none."], "caution": "The crystal's structure or ground state is in some doubt; see the notes after the results.", "values": {"filled_shells": {"Ba 5p": {"electrons_per_atom": 6.0, "centre_eV": -13.4, "lower_mark_eV": -14.0, "upper_mark_eV": -12.5}, "Pb 6s": {"electrons_per_atom": 1.9, "centre_eV": -7.48, "lower_mark_eV": -9.7, "upper_mark_eV": -1.6}, "Pb 6p": {"electrons_per_atom": 1.6, "centre_eV": null, "lower_mark_eV": null, "upper_mark_eV": -1.7}, "Mn 3d": {"electrons_per_atom": 5.3, "centre_eV": -3.3, "lower_mark_eV": -4.2, "upper_mark_eV": -1.5}, "Se 4p": {"electrons_per_atom": 4.9, "centre_eV": -2.54, "lower_mark_eV": -4.8, "upper_mark_eV": -1.1}}, "shares_within_0.3_eV_of_the_valence_band_top_percent": {"Se 4p": 67, "Pb 6s": 18, "Pb 6p": 6, "Mn 3d": 5, "Ba 5d": 2, "the rest": 3}, "shares_within_0.3_eV_of_the_conduction_band_bottom_percent": {"Mn 3d": 37, "Pb 6p": 23, "Ba 5d": 20, "Se 4p": 5, "the rest": 16}, "shares_of_the_highest_filled_state_percent": {"Se 4p": 71, "Pb 6s": 20, "Mn 3d": 4, "Pb 6p": 3, "the rest": 3}, "shares_of_the_lowest_empty_state_percent": {"Mn 3d": 33, "Ba 5d": 23, "Pb 6p": 18, "Se 4p": 1, "the rest": 23}}, "structure": {"cell": {"a": 4.312, "b": 14.473, "c": 15.049}, "sites": [["Ba", "4c", 0, 0.111, 0.25], ["Pb", "8f", 0, 0.3683, 0.0499], ["Mn", "4c", 0, 0.8413, 0.25], ["Se", "4a", 0, 0, 0], ["Se", "4c", 0, 0.4362, 0.25], ["Se", "8f", 0, 0.2726, 0.6252]], "relaxed_in": "r²SCAN+rVV10", "starting_structure": "a calculated one from the Alexandria database"}, "ground_state": {"method": "r²SCAN+rVV10", "program": "our DFT code", "energy_above_hull_meV_per_atom": 49, "magnetic_order": "antiferromagnetic"}, "notes_on_the_results": {"notes": ["Part of Pb 6p lies far down, among the s bands, which pull its lower mark down to −12.6 eV, and can pull its centre too, which comes out at −4.21 eV, so neither is given as a value.", "The highest energy at which Ba 5p holds most of the states is −13.13 eV, with no empty range between that and the next filled states.", "The remaining notes are on the crystal's structure and ground state.", "The ground state's band edges weren't searched for again with spin–orbit coupling, so its gap with that may be too wide."]}, "run_times": {"this_property": ["Our DFT code, r²SCAN+rVV10 single point with density of states, 2 runs (32 atoms, 36 k-points, 224-point k-mesh for the density of states, spin-polarised): 7.5 to 9.8 min each on 16 vCPUs (Intel Xeon).", "Of these, the runs added for the analysis of the shells (methods run: r²SCAN+rVV10) used 2.0 vCPU-hours.", "Of these, the runs added for the analysis of the band edges (methods run: r²SCAN+rVV10) used 2.6 vCPU-hours.", "A calculation may also rest on runs that weren't added for it."]}}